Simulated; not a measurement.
{"formula": "CsAuI2", "space_group": "C2/m", "property": "refractive index and optical absorption", "method": {"name": "r²SCAN+rVV10 by independent particles, moved to HSE06's gap, without excitons, local fields, phonons or spin–orbit coupling", "program": "dft", "known_error": "In our tests on 54 crystals with direct gaps over 1.2 eV, it missed the refractive index measured below the gap by 3% on average, while Abbe numbers were about a quarter too high, and absorption near the edge was often only half the measured."}, "notes": ["If p, d or f levels of Au and I form a band edge, spin–orbit coupling mixes them, which can brighten a weak or forbidden transition, though not one that parity forbids, and can shrink the spread between polarisations.", "The onsets share the error of HSE06's gap. In our tests on 150 semiconductors to which it gave 1 to 4 eV, HSE06 missed the measured gap by 0.3 eV on average, and was up to about 1 eV too narrow in ionic ones.", "Coordinates of k are in the reciprocal axes of the conventional cell.", "The remaining notes are on the crystal's structure and ground state.", "In our tests on compounds of Rh, Ir, Pd, Pt or Au with oxygen or a halogen, the gap in r²SCAN+rVV10 was typically 30 to 50% narrower than HSE06's, which may itself be too wide.", "With spin–orbit coupling a gap in r²SCAN+rVV10 is usually too narrow, so it needn't be nearer the real one than the gap without."], "caution": "Some of these results are doubtful; see the notes after them.", "values": {"refractive_index_at_long_wavelengths": 2.0, "electronic_permittivity": 4.01, "refractive_index_at_589_nm": 2.07, "refractive_index_at_589_nm_by_polarisation": {"at 24° from c": 1.94, "along b": 1.95, "at 44° from a": 2.3}, "birefringence_at_long_wavelengths": 0.317, "birefringence_at_589_nm": 0.36, "abbe_number": 20, "onset_of_direct_absorption_at_1_per_μm_eV": 4.19, "onset_above_band_gap_eV": 0.35, "onset_of_direct_absorption_at_10_per_μm_eV": 4.43, "direct_absorption_at_589_nm_per_μm": 0, "efficiency_of_an_ideal_solar_cell_0.5_μm_thick_by_direct_absorption_percent": 0.0}, "structure": {"cell": {"a": 6.845, "b": 6.68, "c": 7.795, "beta": 110.47}, "sites": [["Cs", "2a", 0, 0, 0], ["Au", "2c", 0, 0, 0.5], ["I", "4i", 0.3789, 0, 0.7221]], "relaxed_in": "r²SCAN+rVV10", "starting_structure": "a calculated one from the Alexandria database"}, "ground_state": {"method": "r²SCAN+rVV10", "program": "dft", "energy_above_hull_meV_per_atom": 97, "magnetic_order": "none"}, "notes_on_the_results": {"notes": ["Every transition is moved up by 0.71 eV, which makes the least direct gap 4.15 eV, as in HSE06. The band gap in HSE06 is 3.84 eV, and without phonons nothing is absorbed between the two.", "The transition across r²SCAN+rVV10's least direct gap, at the zone-boundary point k = (0.5, 0.5, 0), is forbidden or nearly so: its Kane energy 2|p|²/m is under 0.01 eV. The first transition at that point whose mean Kane energy is 1 eV or more lies 1.90 eV higher.", "Some polarisation reaches 1 per μm at 4.16 eV, and at 4.44 eV all of them do, a spread of 0.28 eV. The first polarisation lies at 32° from c and the last along b, 90° apart.", "Up to 11 eV, the mean ε₂, smoothed by 0.1 eV, has a peak of 11 at 6.3 eV.", "Spin–orbit coupling, which is left out, narrows the least direct gap by 0.20 eV, and may move the onsets by as much.", "The remaining notes are on the crystal's structure and ground state.", "The crystal's relaxation moved far from the starting structure.", "Another structure of this formula, one from Alexandria in space group P3_121, lies 8 meV per atom below the crystal."]}, "run_times": {"this_property": ["HSE06 single point with band energies (4 atoms, 45 k-points, bands at 8 k-points): 9 s on 16 vCPUs (AMD EPYC).", "r²SCAN+rVV10 single point with independent-particle optics (4 atoms, 120 k-points, 60-point k-mesh for the optics, 60 bands, k·p interpolation between the k-points): 38 s on 4 vCPUs (Intel Xeon).", "r²SCAN+rVV10 single point with independent-particle optics (4 atoms, 120 k-points, 1 k-point for the optics, 12 empty bands): 15 s on 4 vCPUs (Intel Xeon).", "Together these used 5.9 vCPU-minutes."]}}